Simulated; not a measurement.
{"formula": "La2O2(CO3)", "space_group": "Ama2", "property": "elastic stiffness", "method": {"name": "r²SCAN, from the stresses under strains of about 1% with the atoms relaxed, at 0 K", "program": "dft", "known_error": "In our tests of r²SCAN on semiconductors and insulators without moments, the bulk modulus was typically 6% from the measured one (167 crystals), and the shear modulus 4%, mostly too high (57)."}, "notes": ["The constants are the independent ones, in Voigt's notation, with x along a and y in the plane of a and b.", "The first three moduli are a polycrystal's, as Hill's means of Reuss's and Voigt's bounds, and they give the sound speeds and the Debye temperature. The hydrostatic bulk modulus is a single crystal's, in the limit of zero pressure. The minimum conductivity is Cahill's estimate of what vibrations alone would carry in the same solid fully disordered, at high temperature, and isn't the crystal's.", "An elastically stable crystal can still have unstable vibrations.", "The remaining notes are on the crystal's structure and ground state.", "The gap in r²SCAN is typically 20 to 30% too narrow, by our tests."], "structure": {"cell": {"a": 16.006, "b": 7.002, "c": 4.115}, "sites": [["La", "8c", 0.0953, 0.1672, 0], ["C", "4b", 0.25, 0.0358, 0.3905], ["O", "4b", 0.25, 0.1223, 0.1177], ["O", "8c", 0.0568, 0.3325, 0.5013], ["O", "8c", 0.179, 0.4941, 0.0213]], "relaxed_in": "r²SCAN", "starting_structure": "a calculated one from the Materials Project"}, "values": {"bulk_modulus_GPa": 115, "shear_modulus_GPa": 44.2, "young_modulus_GPa": 118, "poisson_ratio": 0.33, "elastically_stable": true, "elastic_constants_GPa": {"C11": 245, "C12": 80.8, "C13": 89.2, "C22": 148, "C23": 87.6, "C33": 150, "C44": 34.2, "C55": 57.7, "C66": 44.0}, "density_g_per_cm3": 5.33, "hydrostatic_bulk_modulus_GPa": 112, "bulk_modulus_bounds_GPa": [112, 118], "shear_modulus_bounds_GPa": [42.2, 46.2], "universal_anisotropy_index": 0.51, "bulk_over_shear_modulus": 2.6, "young_moduli_along_x_y_z_GPa": [183, 92.4, 89.2], "linear_compressibilities_along_x_y_z_per_TPa": [1.53, 3.84, 3.52], "longitudinal_sound_speed_km_per_s": 5.71, "transverse_sound_speed_km_per_s": 2.88, "mean_sound_speed_km_per_s": 3.23, "debye_temperature_K": 395, "minimum_lattice_thermal_conductivity_W_per_m_K": 1.1}, "ground_state": {"method": "r²SCAN", "program": "dft", "energy_above_hull_meV_per_atom": 23, "magnetic_order": "none"}, "notes_on_the_results": {"notes": ["The remaining notes are on the crystal's structure and ground state.", "The crystal lies 23 meV per atom above another structure of this formula, one from the Materials Project in space group C2/c."]}, "run_times": {"this_property": ["r²SCAN relaxation in a fixed cell for the elastic constants, 7 runs (16 atoms, 96 k-points): from 11 s (3 steps) to 41 s (7 steps) on 16 vCPUs, summing to 2.9 min."]}}